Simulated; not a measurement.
{"formula": "Cs2HgFeBr6", "space_group": "I4/mmm", "property": "refractive index and optical absorption", "method": {"name": "r²SCAN+U+rVV10 by independent particles, moved to HSE06's gap, without excitons, local fields, phonons or spin–orbit coupling", "program": "dft", "known_error": "We have no test on magnets, and in our tests on 54 other crystals with direct gaps over 1.2 eV, it missed the refractive index measured below the gap by 3% on average."}, "notes": ["In a magnet one shift for all transitions is crude, and those within an ion's own shell, which colour many such crystals, are missing. If p, d or f levels of Hg form a band edge, spin–orbit coupling mixes them, which can brighten a weak or forbidden transition, though not one that parity forbids, and can shrink the spread between polarisations.", "The onsets share the error of HSE06's gap. In our tests on 44 magnetic insulators of 3d metals, HSE06 missed the measured gap, mostly an edge of absorption, by 0.7 eV on average, and was usually too wide.", "The remaining notes are on the crystal's structure and ground state.", "In our tests on five chlorides and bromides, the gap in r²SCAN with a U was up to 1.5 eV too narrow.", "r²SCAN+U+rVV10 can choose the wrong magnetic order, or give one to a crystal that really has none."], "structure": {"cell": {"a": 7.835, "c": 10.999}, "sites": [["Cs", "4d", 0, 0.5, 0.25], ["Hg", "2a", 0, 0, 0], ["Fe", "2b", 0, 0, 0.5], ["Br", "4e", 0, 0, 0.2294], ["Br", "8h", 0.2723, 0.2723, 0]], "relaxed_in": "r²SCAN+U+rVV10 (U = 2.5 eV on Fe)", "starting_structure": "a calculated one from the Open Quantum Materials Database"}, "values": {"refractive_index_at_long_wavelengths": 2.04, "electronic_permittivity": 4.17, "refractive_index_at_589_nm": 2.27, "refractive_index_at_589_nm_by_polarisation": {"across c": 2.06, "along c": 2.63}, "birefringence_at_long_wavelengths": 0.253, "birefringence_at_589_nm": 0.565, "abbe_number": null, "onset_of_direct_absorption_at_1_per_μm_eV": 2.32, "onset_above_band_gap_eV": 0.46, "onset_of_direct_absorption_at_10_per_μm_eV": 2.54, "direct_absorption_at_589_nm_per_μm": 0, "efficiency_of_an_ideal_solar_cell_0.5_μm_thick_by_direct_absorption_percent": 12.3}, "ground_state": {"method": "r²SCAN+U+rVV10", "program": "dft", "energy_above_hull_meV_per_atom": 40, "magnetic_order": "ferromagnetic"}, "notes_on_the_results": {"notes": ["Every transition is moved up by 0.57 eV, which makes the least direct gap 2.07 eV, as in HSE06. The band gap in HSE06 is 1.86 eV, and without a phonon or the flip of a spin nothing is absorbed between the two.", "The transition across r²SCAN+U+rVV10's least direct gap, at Γ, is forbidden or nearly so: its Kane energy 2|p|²/m is under 0.01 eV. The first transition at that point whose mean Kane energy is 1 eV or more lies 1.00 eV higher.", "Some polarisation reaches 1 per μm at 2.31 eV, and at 2.59 eV all of them do, a spread of 0.28 eV. By axis, it is first reached at 2.59 eV across c and 2.31 eV along c.", "Up to 9 eV, the mean ε₂, smoothed by 0.1 eV, has peaks of 2.7 at 2.7 eV, 2.3 at 3.6 eV, 2.8 at 5.9 eV and 4.3 at 8.2 eV.", "The mean index rises by 0.3757 from 656 to 486 nm, for an Abbe number of 3.4, which doesn't count, since the crystal absorbs at or near those wavelengths.", "Sunlight (AM1.5G) offers 18.0 mA/cm² above the band gap of 1.86 eV, of which a film 500 nm thick on a mirror, with no reflection at its front, absorbs 8.7 by direct transitions. With only the radiative loss of a perfect absorber with that gap, a film's efficiency would be 12.3%."]}, "run_times": {"this_property": ["HSE06 single point with band energies, 2 runs (10 atoms, 3×3×3 k-mesh, bands at 6 k-points, spin-polarised): 17 to 25 s each on 16 vCPUs.", "PBEsol+U single point, 2 runs (10 atoms, 2×2×2 k-mesh, spin-polarised): 4 s each on 4 vCPUs (AMD EPYC).", "PBEsol+U search for the lowest filling of the orbitals (10 atoms, 2×2×2 k-mesh, spin-polarised, light settings): 10 s on 4 vCPUs (AMD EPYC).", "r²SCAN+U+rVV10 single point with independent-particle optics (10 atoms, 256 k-points, 114 bands, k·p interpolation between the k-points, spin-polarised): 44 s on 16 vCPUs (Intel Xeon).", "r²SCAN+U+rVV10 single point with independent-particle optics (10 atoms, 256 k-points, 1 k-point for the optics, 22 empty bands, spin-polarised): 21 s on 16 vCPUs (AMD EPYC).", "Together these used 30 vCPU-minutes."]}}